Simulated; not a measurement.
{"formula": "La2Zn3Sn3", "space_group": "Pmmm", "property": "Mössbauer parameters", "of": {"nucleus": "119Sn"}, "method": {"name": "r²SCAN", "program": "dft", "known_error": "In our tests its isomer shifts missed 27 measured ones by 0.12 mm/s on average, and its splittings were typically a quarter off, and too large for tin(II)."}, "notes": ["The parameters are for atoms at rest. Velocities are for the γ ray of 23.87 keV. The splitting has the sign of eQVzz, for the excited level's tabulated quadrupole moment Q of −132 mb (Stone, IAEA, INDC(NDS)-0833, 2021). A site's number counts its element's sites in the structure's order.", "The isomer shift is against CaSnO₃ or SnO₂, from the density at the nucleus by a straight line that is fitted to the measured shifts of 27 sites. How well it ranks similar crystals hasn't been tested.", "Spin–orbit coupling is left out, which can move the gradients at and beside Sn. In our tests it moved some heavy elements' by next to nothing, and Bi's in Bi₂Se₃ by over half."], "caution": "The crystal's structure or ground state is in some doubt; see the notes after the results.", "values": {"sites": {"Sn1": {"isomer_shift_mm_per_s": 2.18, "quadrupole_splitting_mm_per_s": -1.6, "Vzz_1e21_V_per_m2": 19.1, "asymmetry": 0.2, "Vzz_axis": "along b"}, "Sn2": {"isomer_shift_mm_per_s": 2.33, "quadrupole_splitting_mm_per_s": -1.96, "Vzz_1e21_V_per_m2": 22.0, "asymmetry": 0.68, "Vzz_axis": "along b"}, "Sn3": {"isomer_shift_mm_per_s": 2.33, "quadrupole_splitting_mm_per_s": -1.89, "Vzz_1e21_V_per_m2": 21.9, "asymmetry": 0.49, "Vzz_axis": "along a"}}, "mean_isomer_shift_mm_per_s": 2.28}, "structure": {"cell": {"a": 4.558, "b": 4.608, "c": 9.369}, "sites": [["La", "2q", 0, 0, 0.2501], ["Zn", "1e", 0, 0.5, 0], ["Zn", "2t", 0.5, 0.5, 0.2042], ["Sn", "1b", 0.5, 0, 0], ["Sn", "1d", 0.5, 0, 0.5], ["Sn", "1g", 0, 0.5, 0.5]], "relaxed_in": "r²SCAN", "starting_structure": "a guess, made by putting other elements into a known structure and scaling its cell"}, "ground_state": {"method": "r²SCAN", "program": "dft", "energy_above_hull_meV_per_atom": 183, "magnetic_order": "none"}, "notes_on_the_results": {"notes": ["By Löwdin's projections, Sn1's valence shell holds 1.55 s and 3.25 p electrons, of which the p orbital along the axis of Vzz holds 1.04 electrons, and the two across it 1.10 each on average; Sn2's valence shell holds 1.47 s and 2.72 p electrons, of which the p orbital along the axis of Vzz holds 0.76 electrons, and the two across it 0.98 each on average; Sn3's valence shell holds 1.48 s and 2.71 p electrons, of which the p orbital along the axis of Vzz holds 0.76 electrons, and the two across it 0.98 each on average. These counts move charge from anions to cations, so they compare only between sites with like neighbours, and to about 0.03 electron. In our tests such counts followed large changes of a gradient, but not always those of about 10%. In a few test crystals an s electron was worth about +3.6 mm/s of shift, and a p electron −0.4.", "The remaining notes are on the crystal's structure and ground state.", "The crystal's relaxation moved far from the starting structure."]}, "run_times": {"this_property": ["r²SCAN single point with electric field gradients, 2 runs (8 atoms): 15 s (968 k-points) and 26 s (2,028 k-points) on 16 vCPUs (AMD EPYC).", "r²SCAN single point (8 atoms, 448 k-points): 40 s on 4 vCPUs (AMD EPYC).", "Together these used 14 vCPU-minutes."]}}